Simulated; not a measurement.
{"formula": "Sr3Ag2Au", "space_group": "Cmmm", "property": "Bader charges", "method": {"name": "r²SCAN, with Bader's analysis of the density", "program": "our DFT code", "known_error": "In our tests on over 100 crystals, our DFT code's and VASP's mean charges of an element differed by 0.01 e in the median, and by about 0.3 e at most, in perchlorates, where our DFT code's match a calculation with all the electrons."}, "notes": ["A Bader charge is not an oxidation state: in a salt it's usually smaller, and in an alloy it also counts how the atoms share the space.", "Our own script averages the atoms' charges, and gives any maximum of the density on a bond between two like atoms of a non-metal or metalloid to those atoms.", "Electrons between the atoms, as in an electride, count as an atom's unless the density has a maximum there.", "The values leave out spin–orbit coupling."], "values": {"mean_charges_e": {"Sr": 1.31, "Ag": -1.2, "Au": -1.52}, "mean_basin_volumes_Å3": {"Sr": 20.7, "Ag": 36.2, "Au": 38.4}}, "structure": {"cell": {"a": 5.454, "b": 16.394, "c": 3.869}, "sites": [["Sr", "2a", 0, 0, 0], ["Sr", "4i", 0, 0.3385, 0], ["Ag", "4j", 0, 0.1726, 0.5], ["Au", "2c", 0.5, 0, 0.5]], "relaxed_in": "r²SCAN", "starting_structure": "a calculated one from the Alexandria database"}, "ground_state": {"method": "r²SCAN", "program": "our DFT code", "energy_above_hull_meV_per_atom": 61, "magnetic_order": "none"}, "run_times": {"this_property": ["Our DFT code, r²SCAN single point with Bader charges (6 atoms, 486 k-points): 22 s on 4 vCPUs (AMD EPYC)."]}}